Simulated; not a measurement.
{"formula": "Mg3FePt4", "space_group": "P4/mmm", "property": "orbital make-up of the electronic states", "method": {"name": "r²SCAN, with Löwdin's projections of the states", "program": "our DFT code", "known_error": "In our tests on 61 crystals, our DFT code and VASP agreed within 0.05 eV on a centre and 1 point on a share nine times in ten, but another choice of orbitals often changes a share by 10 to 60% of itself, and typically moves a centre by 0.1 eV, or by 0.3 for an early metal's d and 0.7 for a metal's p."}, "notes": ["Our DFT code projects the states on free atoms' orbitals, made orthogonal by Löwdin's method, and our own script averages over energy, so counts and shares are approximate.", "A shell's centre is the mean energy of the middle 80% of its filled states, over all its element's atoms, and its marks are the means around their 10% and 90% points. Its count includes its share of the bonds, so a formally empty shell has one too.", "Energies are from the Fermi level, and states are counted down to −12 eV. A shell may have gaps between its marks, so its centre is a mean and needn't be a level. Weight in a distant band can pull a mark far out, and the centre too.", "Densities of states are of both spins, and are converged to about 5%, except beside narrow peaks and in dips. Those at the Fermi level are averaged over about 0.1 eV, so beside a steep edge they take in its tail.", "These states are calculated without spin–orbit coupling, which would split Pt 5d.", "The remaining notes are on the crystal's structure and ground state.", "r²SCAN puts the magnetic metals Cr, Fe and Co too low in energy beside many of their compounds, so one that has been made can seem unstable, most of all where that element is among its competing phases.", "r²SCAN can give a metal moments that are too large, or that the real one lacks, and can choose the wrong order."], "caution": "Some of these results are doubtful; see the notes after them.", "structure": {"cell": {"a": 2.924, "c": 14.191}, "sites": [["Mg", "1a", 0, 0, 0], ["Mg", "2g", 0, 0, 0.2529], ["Fe", "1b", 0, 0, 0.5], ["Pt", "2h", 0.5, 0.5, 0.1264], ["Pt", "2h", 0.5, 0.5, 0.385]], "relaxed_in": "r²SCAN", "starting_structure": "a calculated one from the Alexandria database"}, "values": {"filled_shells": {"Fe 3d": {"electrons_per_atom": 6.4, "centre_eV": -4.02, "lower_mark_eV": -6.0, "upper_mark_eV": -1.2}, "Pt 5d": {"electrons_per_atom": 9.3, "centre_eV": -3.48, "lower_mark_eV": -5.4, "upper_mark_eV": -1.8}}, "states_at_the_fermi_level_per_eV_per_atom": 0.3, "mean_states_per_eV_per_atom_in_ranges_from_the_fermi_level": {"−1.5 to 0 eV": 0.37, "−0.3 to 0 eV": 0.28, "0 to 0.3 eV": 0.35, "0 to 1.5 eV": 0.5}, "shares_at_the_fermi_level_percent": {"Pt 5d": 29, "Fe 3d": 28, "the rest": 43}, "states_at_the_fermi_level_per_eV_per_atom_of_its_element": {"Fe 3d": 0.68, "Pt 5d": 0.17}}, "ground_state": {"method": "r²SCAN", "program": "our DFT code", "energy_above_hull_meV_per_atom": 19, "magnetic_order": "antiferromagnetic"}, "notes_on_the_results": {"notes": ["Within 1.5 eV of the Fermi level the density of states, per eV and atom and averaged over about 0.1 eV, is highest (0.65) at +0.75 eV. Within 1.5 eV of the Fermi level it is lowest (0.27) at −0.20 eV.", "The rest of the states lies in shells that aren't named, such as most elements' outer s, or in no orbital, as between the atoms. At the Fermi level it is so large that the named shells are a poor description. Most metals' empty p shells aren't projected on, so their neighbours' counts and shares take in part of that weight."]}, "run_times": {"this_property": ["Our DFT code, r²SCAN single point with density of states (16 atoms, 432 k-points, 1,452-point k-mesh for the density of states, spin-polarised): 79 s on 16 vCPUs (Intel Xeon)."]}}